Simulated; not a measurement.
{"material": "perovskite SrTiO₃ with 1 Ti for Sr and 1 Sr vacancy in 8 formula units, in the lowest arrangement found, stress-free", "wanted": "its permittivity, soft modes and gap, as a capacitor's dielectric", "series": ["perovskite SrTiO₃ with n times 1 Ti for Sr and 1 Sr vacancy, in the lowest arrangement found, stress-free: the share changes"], "method": "Plane-wave PAW DFT in VASP 6.6.1 (a patched build, r10), at 0 K and without spin, in a neutral periodic cell, Sr₆Ti₉O₂₄. It has a cutoff of 600 eV, mostly the GW potentials, a correction for Pulay stress, and 8 k-points, moved a quarter of a step off Γ. The learned potential PET-MAD relaxed all 3 distinct arrangements of the added and missing atoms. It then searched for distortions from 40 shaken starts, and PBEsol relaxed its lowest 3 minima and went on from the lowest. Each functional relaxed the atoms and the lattice itself, and went on downhill wherever a vibration at Γ was unstable, alone or with a strain, whose stiffness was taken from the learned potential. So only distortions with this cell's period were tried. Force constants are by central differences: along all 114 directions in PBEsol, and along the soft and polar ones (18 in r²SCAN+rVV10 and 21 in the LDA) in the others, with PBEsol's between the rest. Optical permittivities and Born charges are by perturbation theory, which VASP doesn't have for meta-GGAs. So each permittivity that is labelled r²SCAN+rVV10 has that functional's structure and forces, but PBEsol's optical part and Born charges on that structure. For fields of 1 MV/cm, the atoms are relaxed at fixed strain under the field's forces on their zero-field Born charges, with the symmetry that the field leaves. Gaps are on a finer mesh through Γ. A hybrid's is for the r²SCAN+rVV10 structure, as PBEsol's gap there plus the hybrid's change from it on a coarse mesh. The dielectric-dependent hybrid is PBE0 with its share of exact exchange set to 1 over PBEsol's mean optical permittivity there.", "definitions": "Permittivities are relative and at fixed strain, for one domain with classical ions at 0 K, and have no part from moving walls, hopping defects or carriers. a, b and c are the conventional axes of the ideal perovskite structure, as this cell deforms them. Where it shears them, values along a, b and c are along the three perpendicular directions that lie nearest to them. A mean is a third of the trace. A numerical range is for every force constant being 0.1 eV/Å² stiffer or softer, and a permittivity is given as over a value where a direction that carries a dipole is too flat to resolve. The permittivity between two fields is the change in electric displacement over the change in field, each applied to the relaxed cell. An axis's soft mode is the lowest transverse vibration that gives at least a tenth of the ions' permittivity along it, or else the one that gives most. Where several give about a tenth, a slight change in the forces can change which that is. A negative frequency is an imaginary one. A polar distortion is one that allows a polarisation which the ions on their ideal sites wouldn't, and may be only a dopant's off-centring. Shifts are from the nearest ideal sites, less the anions' mean shift. Their polarisation has no part from the electrons, and includes that of the atoms that move around a dopant or vacancy, which isn't ferroelectricity. Space groups hold within 0.012 Å, and coordinations are Hoppe's effective ones. A cell's framework is the bonds of the cations on Ti's sites, up to 1.3 times each one's mean length. The cell counts as its phase while it keeps most of the ideal framework's bonds, gains few others, and keeps roughly its shape, so it may be tilted, distorted, or rebuilt around a dopant.", "known_errors": ["Against measurements, where the first method is judged by marks that were set beforehand. In these checks alone, a cell with any polar distortion counts as having a 1/ε of 0, since none of the measured crystals is ferroelectric.", "1/ε of titanates and KTaO₃ at room temperature, in r²SCAN+rVV10, PBEsol and the LDA: 5 values are off by a mean 46%, 61% and 32%, or with signs −43%, −61% and −12% (mark 20%). That misses. Scored again afterwards, with each polar cell's own permittivity: 5 values are off by a mean 36%, 42% and 32%, or with signs −33%, −41% and −12%.", "1/ε of rutile, titanates and BaZrO₃ under 50 K, in r²SCAN+rVV10, PBEsol and the LDA: 6 values are off by a mean 32%, 49% and 31%, or with signs −27%, −49% and −2.7% (mark 20%). That misses.", "1/ε between undoped oxides or their axes, in r²SCAN+rVV10, PBEsol and the LDA: 20 changes are off by 23%, 24% and 26% of their mean size (mark 50%); the sign is right in 20, 20 and 20 of 20 (mark 80%). That passes. Scored again afterwards, with each polar cell's own permittivity: 20 changes are off by 24%, 26% and 26% of their mean size; the sign is right in 20, 19 and 20 of 20.", "1/ε with doping or alloying, in rutile, perovskites and MgO, where Al in rutile has only a sign, in r²SCAN+rVV10, PBEsol and the LDA: 7 changes are off by 132%, 122% and 136% of their mean size (mark 50%); the sign is right in 8, 5 and 7 of 10 (mark 80%). That misses. Scored again afterwards, with each polar cell's own permittivity: 7 changes are off by 62%, 72% and 63% of their mean size; the sign is right in 8, 6 and 7 of 10.", "Whether a crystal, alloy or strained film is ferroelectric when cold, in r²SCAN+rVV10, PBEsol and the LDA: it's right in 17, 15 and 17 of 19 (mark 80%). That passes.", "SrTiO₃'s permittivity between ±1 MV/cm at room temperature, from a fit that is probably extrapolated, and which of two directions in rutile a field lowers more, in r²SCAN+rVV10, PBEsol and the LDA: 1 value is off by 39%, 54% and 17%, or with signs 39%, 54% and 17% (mark 30%); the sign is right in 1, 1 and 1 of 1 (mark 100%). That misses.", "Undoped oxides' soft modes at room temperature, in r²SCAN+rVV10, PBEsol and the LDA: 11 values are off by a mean 17%, 27% and 15%, or with signs −14%, −27% and −9% (mark 15%). That misses.", "Undoped oxides' lattice constants at room temperature, in r²SCAN+rVV10, PBEsol and the LDA: 12 values are off by a mean 0.2%, 0.3% and 1.2%, or with signs −0.2%, −0.3% and −1.2% (mark 0.5%). That passes.", "Undoped oxides' optical permittivity, which for the first method is PBEsol's on its structure, in r²SCAN+rVV10, PBEsol and the LDA: 7 values are off by a mean 15%, 16% and 15%, or with signs 15%, 16% and 15% (mark 10%). That misses.", "Undoped oxides' gaps, mostly optical ones, in HSE06, the dielectric-dependent hybrid, r²SCAN+rVV10, PBEsol and the LDA: 18 values are off by a mean 8%, 6%, 29%, 42% and 40%, or with signs −2.6%, 3.0%, −29%, −42% and −40% (mark 10%); 11 changes are off by 38%, 20%, 38%, 48% and 43% of their mean size (mark 50%); the sign is right in 10, 11, 10, 9 and 10 of 11 (mark 80%). That passes.", "Undoped SrTiO₃ is slightly ferroelectric here in r²SCAN+rVV10 and PBEsol, but not in the LDA, so a change that undoes this can raise its permittivity. The real crystal isn't polar even when cold, because of its ions' quantum motion, which is left out here.", "A ferroelectric cell's permittivity is that of one frozen domain. So a dopant or strain that makes it more polar can lower it here, and yet raise it at room temperature, by bringing the Curie point nearer. No such permittivity has a check against measurements.", "A finer k-mesh moved a soft mode's force constant by up to 0.1 eV/Å² in rutile, anatase and SrTiO₃, which is about 3% of a permittivity of 100, and 30% of one of 1,000. Equivalent axes can differ by as much. Four cases were repeated whole on finer meshes, which moved their gaps by under 1%.", "In the first 63 repeats in Quantum ESPRESSO, with other potentials, PBEsol's 1/ε differed by a median 3%. Soft crystals differed more: KTaO₃'s permittivity was about 330 here and 2,500 there, and BaO's 109 and 75.", "A doped cell is one arrangement, and not an average over them. So the arrangement, and the cell's shape, can decide the sign of a change, and of a trend with the share.", "The learned potential slightly favours polar forms. Of the first 135 cells that were searched again from another seed, two ended lower, by 1 and 4 meV per formula unit. "], "doubts": ["Some of these results are doubtful; see the notes after them."], "mean_static_permittivity": {"r²SCAN+rVV10": 59.4, "PBEsol": 60.9}, "principal_static_permittivities": {"r²SCAN+rVV10": [24.7, 56.7, 96.8], "PBEsol": [24.6, 56.4, 102]}, "optical_permittivity_along_a_b_c": {"PBEsol on the r²SCAN+rVV10 structure": [6.0, 5.89, 5.32], "PBEsol": [5.97, 5.87, 5.3]}, "along b (the most polarisable axis in PBEsol)": {"static_permittivity's_numerical_range": {"r²SCAN+rVV10": [89.6, 104], "PBEsol": [93.8, 111]}, "permittivity_between_fields_of_±1_MV_per_cm": {"r²SCAN+rVV10": 88.2, "PBEsol": 88.9}, "polarisation_gained_in_each_field_uC_per_cm2": {"r²SCAN+rVV10": [5.13, 10.3], "PBEsol": [5.27, 10.29]}, "energy_stored_in_each_field_J_per_cm3": {"r²SCAN+rVV10": [2.28, 2.71], "PBEsol": [2.36, 2.84]}}, "soft_mode_along_a_b_c_per_cm": {"r²SCAN+rVV10": [228, 79, 79], "PBEsol": [178, 77, 155]}, "its_share_of_the_ions'_permittivity": {"r²SCAN+rVV10": [0.44, 0.43, 0.12], "PBEsol": [0.1, 0.48, 0.1]}, "the_cell's_lowest_and_highest_optical_vibration_per_cm": {"PBEsol": [74, 833]}, "gap_eV": {"r²SCAN+rVV10": 2.31, "PBEsol": 2.07, "HSE06": 3.54, "dielectric-dependent hybrid": 3.58}, "dielectric-dependent_hybrid's_share_of_exact_exchange": 0.174, "space_group": {"r²SCAN+rVV10": "P1, with a polar distortion", "PBEsol": "P1, with a polar distortion", "LDA": "Pm, with a polar distortion"}, "a_b_c_A": {"r²SCAN+rVV10": [3.848, 3.845, 3.988], "PBEsol": [3.843, 3.839, 3.989]}, "angles_deg": {"r²SCAN+rVV10": [89.9, 91.2, 90.0], "PBEsol": [89.9, 91.3, 90.0]}, "volume_per_formula_unit_A3": {"r²SCAN+rVV10": 58.99, "PBEsol": 58.83}, "mean_polar_shift_of_Ti_along_a_b_c_A": {"r²SCAN+rVV10": [-0.07, 0.011, 0.3], "PBEsol": [-0.073, 0.011, 0.308]}, "polarisation_of_the_ions'_shifts_by_formal_charges_uC_per_cm2": {"r²SCAN+rVV10": 46.4, "PBEsol": 48.1}, "mean_angle_at_the_anions_that_join_octahedra_deg": {"r²SCAN+rVV10": 162.0, "PBEsol": 161.6}, "what_explains_them_in_r²SCAN+rVV10": {"by_element": {"Sr": {"mean_bond_A": 2.663, "shortest_bond_A": 2.422, "coordination": 9.9, "largest_shift_A": 0.42, "mean_PBEsol_born_charge_along_a_b_c_e": [2.54, 2.52, 2.63]}, "Ti": {"mean_bond_A": 1.929, "shortest_bond_A": 1.779, "coordination": 5.2, "largest_shift_A": 1.15, "mean_PBEsol_born_charge_along_a_b_c_e": [6.39, 6.18, 5.2]}, "O": {"largest_shift_A": 0.63, "mean_PBEsol_born_charge_along_a_b_c_e": [-3.03, -2.95, -2.61]}}, "framework's_bonds": {"ideal": 48, "lost": 0, "new": 0}, "valence_edge": {"over_the_mean_potential_at_the_oxygen_cores_eV": 122.65, "elements'_shares": {"O": 0.97}}, "conduction_edge": {"over_the_mean_potential_at_the_oxygen_cores_eV": 124.96, "elements'_shares": {"Ti": 0.88, "O": 0.11}}}, "changes": {"from": "perovskite SrTiO₃, stress-free", "1000 over the mean static permittivity": {"r²SCAN+rVV10": 15.3, "PBEsol": 13.3, "methods_agree_on_the_sign": "yes"}, "the permittivity between fields of ±1 MV/cm along the most polarisable axis": {"r²SCAN+rVV10": -150.8, "PBEsol": -178.1, "methods_agree_on_the_sign": "yes"}, "the gap, in eV": {"r²SCAN+rVV10": -0.07, "PBEsol": -0.05, "HSE06": 0.05, "dielectric-dependent hybrid": 0.16, "methods_agree_on_the_sign": "no"}}, "r²SCAN+rVV10_structure": {"cell_A": [[7.695, 0.0, -0.084], [0.0, 7.689, 0.005], [-0.085, 0.005, 7.976]], "fractional_positions": {"Sr": "0.9891 0.0006 0.9927; 0.0001 0.0001 0.5135; 0.9972 0.5003 0.5395; 0.5138 0.9998 0.5261; 0.5052 0.5008 0.0006; 0.5045 0.5000 0.5127", "Ti": "0.4513 0.0008 0.1218; 0.2329 0.2664 0.2598; 0.2569 0.2475 0.7693; 0.2330 0.7340 0.2596; 0.2581 0.7607 0.7688; 0.7517 0.2550 0.2512; 0.7516 0.2520 0.7702; 0.7516 0.7455 0.2513; 0.7531 0.7474 0.7706", "O": "0.2893 0.1792 0.9955; 0.9969 0.2104 0.2371; 0.2811 0.0001 0.2794; 0.2417 0.2847 0.4842; 0.0097 0.2410 0.7478; 0.2565 0.9984 0.7022; 0.2887 0.8217 0.9960; 0.9968 0.7900 0.2376; 0.2409 0.5001 0.2033; 0.2423 0.7145 0.4838; 0.0100 0.7564 0.7481; 0.2617 0.4975 0.7754; 0.7438 0.2643 0.9928; 0.4905 0.2421 0.2353; 0.6927 0.0001 0.2003; 0.7579 0.2312 0.4792; 0.5049 0.2542 0.7260; 0.7593 0.9992 0.7501; 0.7450 0.7352 0.9931; 0.4906 0.7582 0.2345; 0.7370 0.5001 0.2608; 0.7575 0.7684 0.4794; 0.5045 0.7430 0.7275; 0.7505 0.4994 0.7229"}}, "notes_on_the_results": {"doubts": ["The functionals end in different space groups, which adds to their differences.", "In r²SCAN+rVV10 and PBEsol a field of 1 MV/cm seems to switch the cell to another polarisation or form, which may even lie slightly lower, so the permittivity between the fields includes that jump, and may not be reversible.", "In r²SCAN+rVV10, PBEsol and the LDA the cell is polar, so its permittivity may be a frozen ferroelectric's, and far from that at room temperature."]}, "run_times": ["a search with the learned potential PET-MAD, 3 runs (20 to 39 atoms): 63 to 280 s each on 16 vCPUs (AMD EPYC).", "PBEsol relaxation in VASP, 4 runs (39 atoms): 285 to 483 s each on 32 vCPUs (AMD EPYC, Intel Xeon).", "PBEsol forces on displaced atoms in VASP, 13 runs (39 atoms): 969 to 2,526 s each on 32 vCPUs (AMD EPYC, Intel Xeon).", "r²SCAN+rVV10 relaxation in VASP (39 atoms): 1,401 s on 32 vCPUs (AMD EPYC).", "PBEsol permittivity and Born charges by perturbation theory in VASP, 2 runs (39 atoms): 2,006 to 2,390 s each on 32 vCPUs (AMD EPYC).", "r²SCAN+rVV10 forces on displaced atoms in VASP, 7 runs (39 atoms): 911 to 1,574 s each on 32 vCPUs (AMD EPYC, Intel Xeon).", "r²SCAN+rVV10 relaxation under constant forces in VASP, 5 runs (39 atoms): 808 to 1,844 s each on 32 vCPUs (AMD EPYC, Intel Xeon).", "r²SCAN+rVV10 levels on a fine mesh in VASP (39 atoms): 850 s on 32 vCPUs (AMD EPYC).", "PBEsol relaxation under constant forces in VASP, 2 runs (39 atoms): 386 to 741 s each on 32 vCPUs (AMD EPYC).", "PBEsol levels on a fine mesh in VASP, 2 runs (39 atoms): 690 to 921 s each on 32 vCPUs (AMD EPYC).", "LDA relaxation in VASP (39 atoms): 497 s on 32 vCPUs (AMD EPYC).", "LDA forces on displaced atoms in VASP, 3 runs (39 atoms): 605 to 1,280 s each on 32 vCPUs (AMD EPYC).", "LDA permittivity and Born charges by perturbation theory in VASP (39 atoms): 1,815 s on 32 vCPUs (Intel Xeon).", "LDA relaxation under constant forces in VASP (39 atoms): 553 s on 32 vCPUs (AMD EPYC).", "LDA levels on a fine mesh in VASP (39 atoms): 566 s on 32 vCPUs (AMD EPYC).", "HSE06 single point in VASP, 3 runs (20 to 39 atoms): 371 to 1,142 s each on 32 vCPUs (AMD EPYC).", "dielectric-dependent hybrid single point in VASP (39 atoms): 898 s on 32 vCPUs (AMD EPYC).", "PBEsol relaxation in VASP, 6 runs (20 to 24 atoms): 125 to 577 s each on 16 vCPUs (AMD EPYC, Intel Xeon).", "PBEsol forces on displaced atoms in VASP, 10 runs (20 to 24 atoms): 512 to 1,289 s each on 16 vCPUs (AMD EPYC, Intel Xeon).", "r²SCAN+rVV10 relaxation in VASP, 3 runs (20 to 24 atoms): 293 to 1,492 s each on 16 vCPUs (AMD EPYC).", "PBEsol permittivity and Born charges by perturbation theory in VASP, 2 runs (20 to 24 atoms): 1,226 to 1,308 s each on 16 vCPUs (AMD EPYC).", "r²SCAN+rVV10 forces on displaced atoms in VASP, 5 runs (20 to 24 atoms): 593 to 840 s each on 16 vCPUs (AMD EPYC, Intel Xeon).", "LDA relaxation in VASP, 2 runs (20 to 24 atoms): 856 to 877 s each on 16 vCPUs (AMD EPYC).", "LDA forces on displaced atoms in VASP, 3 runs (20 to 24 atoms): 135 to 312 s each on 16 vCPUs (AMD EPYC, Intel Xeon).", "PBEsol levels on a fine mesh in VASP, 2 runs (20 to 24 atoms): 176 to 295 s each on 16 vCPUs (AMD EPYC)."]}